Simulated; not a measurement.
{"material": "amorphous Ge₂₁Te₇₉", "family": "selector and phase-change alloys", "design": {"base": "Te", "second": "Ge", "second_percent": 21, "third": null, "third_percent": 0, "fourth": null, "fourth_percent": 0}, "nominal_atomic_percent": {"Ge": 21.0, "Te": 79.0}, "method": "One cell of this glass, which learned potentials quenched from the melt and DFT then relaxed. One cell's values scatter about the glass's. The melts were cooled under a load, which was chosen to bring six trial glasses near their measured densities. So fast a quench leaves more disorder than a real glass has, and the composition may really crystallise or unmix. VASP then calculated the cells in r²SCAN+rVV10 at one k-point, without spin. A cell counts as relaxed if no force is over 0.15 eV/Å. A learned potential proposes how the ions follow a strain or a field, and directions in which it slides are pinned. That can leave one cell's modulus a fifth too high. The moduli are Voigt's averages, an upper bound. Neighbours are counted within 0.4 Å of the sum of their covalent radii but not across four-membered rings, and their means are over the atoms. The mean bond length averages each kind of bond's median. The formation energy is from the elements' crystals and molecules, whose runs had their own cutoff and k-meshes, with no correction. The electrons' responses are plain r²SCAN's. The spectrum is of independent electrons on a finer mesh, with the empty bands raised by HSE06's shift. Tauc's line is fitted where α is 100,000 to 400,000 per cm. The index is at 1550 nm, from that spectrum alone. The index leaves out the defects' absorption, below the Tauc gap or under 0.25 eV in r²SCAN. A nearly gapless cell's index can be a fifth from the others'.", "check_against_measurements": {"summary": "Against measurements on chalcogenide films and glasses, this method's mean error, and its root-mean-square error in a change, were: density 3% low and 4% (32 cases, and 1 with no value); Young's modulus 14% low and 20% (32 cases); index 7% high and 11% (18 cases); dielectric constant κ 4% high and 24% (8 cases, and 2 with no value); Tauc gap 22% low and 29% (27 cases). Over amorphous materials of all sorts, they were 1% high and 2% for 50 bond lengths, and 1% high and 13% for 53 coordination numbers. Between like materials the Tauc gap did no better than predicting no change. There were too few cases to judge dielectric constant κ. No formation energy or thermal conductivity was compared.", "properties": {"density": {"bar": "met", "least_change_taken_as_resolved": "10%"}, "Young's modulus": {"bar": "missed, with an error in a change of 20%, against a bar of 13% and 44% for predicting no change", "least_change_taken_as_resolved": "22%"}, "refractive index": {"bar": "missed, with an error in a change of 11%, against a bar of 3.5% and 22% for predicting no change", "least_change_taken_as_resolved": "13%"}, "mean bond length": {"bar": "missed, with an error in a change of 2.7% among films, against a bar of 2% and 22% for predicting no change", "least_change_taken_as_resolved": "4%"}, "mean coordination number": {"bar": "missed, with an error in a change of 13% (15% among films), against a bar of 10% and 69% for predicting no change", "least_change_taken_as_resolved": "17%"}}, "failed": {"Tauc gap, between like materials": "an error in a change of 29%, against a bar of 9% and 24% for predicting no change"}}, "atoms_in_the_cell": {"Ge": 21, "Te": 79}, "density_g_per_cm3": 5.522, "youngs_modulus_gpa": 19.616, "mean_coordination": 2.54, "mean_bond_length_angstrom": 2.703, "formation_energy_ev_per_atom": 0.079, "bulk_modulus_gpa": 14.719, "shear_modulus_gpa": 7.675, "failures": [], "structure_from_the_learned_potential": {"cubic_cell_side_angstrom": 15.042, "positions_angstrom": {"Ge": [[6.548, 12.857, 2.575], [0.215, 6.852, 4.269], [6.612, 0.855, 0.332], [6.378, 5.506, 8.439], [8.214, 12.623, 10.218], [9.458, 4.578, 6.639], [3.756, 0.396, 2.76], [14.953, 0.153, 3.463], [5.953, 13.637, 4.918], [5.786, 8.806, 10.281], [12.464, 12.526, 3.637], [6.556, 12.597, 7.075], [5.874, 9.013, 6.221], [6.343, 1.916, 7.255], [5.029, 9.452, 2.567], [13.75, 14.992, 11.157], [3.059, 3.238, 8.437], [13.19, 7.069, 10.915], [1.837, 3.354, 3.863], [5.435, 2.731, 11.464], [6.061, 11.324, 10.308]], "Te": [[5.101, 0.85, 9.598], [9.418, 7.133, 0.912], [2.637, 10.994, 12.05], [10.92, 5.33, 13.631], [7.207, 7.198, 4.863], [3.834, 2.031, 13.478], [11.903, 3.629, 6.58], [1.01, 4.945, 7.675], [13.383, 12.554, 14.792], [7.254, 6.893, 11.205], [8.178, 4.241, 4.354], [9.547, 11.891, 13.9], [13.498, 10.849, 12.575], [13.273, 9.325, 9.634], [0.975, 9.344, 9.059], [9.838, 9.071, 10.473], [1.269, 13.931, 8.351], [1.34, 2.689, 10.749], [9.858, 2.496, 3.008], [8.186, 14.269, 8.211], [9.309, 7.123, 7.077], [7.958, 13.839, 12.566], [12.376, 7.709, 13.344], [10.233, 9.826, 4.136], [12.111, 3.748, 11.64], [0.931, 9.03, 3.061], [7.35, 10.452, 1.972], [8.477, 2.994, 14.833], [5.582, 2.336, 2.483], [1.529, 1.412, 1.749], [13.12, 7.054, 5.843], [11.149, 15.037, 11.212], [12.177, 14.694, 8.037], [14.839, 12.68, 10.514], [10.593, 11.653, 9.942], [12.921, 2.169, 14.373], [5.025, 6.9, 2.877], [10.844, 0.358, 13.998], [5.301, 8.083, 14.156], [14.953, 0.527, 13.397], [5.11, 12.29, 12.551], [2.335, 6.298, 5.664], [1.019, 12.505, 0.712], [7.214, 5.347, 0.849], [7.843, 10.335, 7.257], [0.58, 12.597, 3.434], [0.557, 5.976, 10.968], [0.447, 5.085, 13.594], [7.387, 0.772, 4.952], [4.209, 3.903, 0.518], [11.518, 5.613, 9.635], [12.585, 14.956, 2.426], [0.262, 1.769, 5.476], [11.055, 1.118, 5.93], [4.434, 7.969, 8.16], [8.467, 9.61, 12.894], [11.936, 10.847, 1.535], [3.544, 14.65, 5.239], [4.355, 4.837, 10.262], [4.225, 10.506, 4.821], [9.854, 12.493, 4.668], [12.74, 9.794, 5.481], [8.42, 14.457, 1.745], [1.693, 7.26, 14.725], [8.291, 3.234, 8.602], [0.853, 10.153, 6.457], [4.399, 12.207, 8.491], [14.153, 1.685, 9.235], [2.605, 0.203, 11.115], [3.57, 9.931, 0.442], [4.977, 3.982, 6.365], [0.178, 4.974, 2.471], [14.485, 8.51, 0.78], [14.453, 12.669, 6.726], [7.951, 3.193, 12.03], [3.669, 8.408, 11.884], [4.396, 13.476, 1.152], [11.111, 6.551, 3.076], [12.189, 4.092, 2.522]]}}, "structure_relaxed_by_dft": {"cubic_cell_side_angstrom": 15.168, "positions_angstrom": {"Ge": [[6.556, 13.025, 2.516], [0.245, 6.876, 4.218], [6.652, 0.876, 0.323], [6.405, 5.47, 8.447], [8.234, 12.747, 10.244], [9.455, 4.554, 6.76], [3.752, 0.413, 2.748], [14.919, 0.442, 3.828], [5.988, 13.831, 4.878], [5.813, 8.867, 10.389], [12.565, 12.93, 3.246], [6.49, 12.783, 7.079], [6.009, 9.125, 6.236], [6.038, 1.832, 7.138], [5.097, 9.517, 2.546], [13.858, 15.045, 11.221], [3.243, 3.117, 8.274], [13.286, 7.173, 11.041], [1.949, 3.546, 3.838], [5.436, 2.812, 11.79], [6.126, 11.382, 10.367]], "Te": [[5.315, 0.669, 10.295], [9.456, 7.144, 0.905], [2.689, 11.047, 12.208], [11.111, 5.217, 13.696], [7.471, 7.344, 4.959], [3.763, 2.143, 13.719], [11.919, 3.646, 6.71], [1.117, 4.748, 7.55], [13.634, 12.681, 14.95], [7.2, 6.99, 11.512], [8.323, 4.273, 4.386], [9.697, 12.029, 13.842], [13.725, 10.966, 12.74], [13.389, 9.476, 9.82], [0.946, 9.401, 9.154], [9.771, 9.158, 10.523], [1.181, 13.972, 8.246], [1.385, 2.653, 10.621], [10.081, 2.514, 3.178], [8.113, 14.458, 8.263], [9.357, 7.117, 7.257], [7.958, 13.887, 12.651], [12.446, 7.679, 13.472], [10.412, 9.974, 4.164], [12.321, 3.76, 11.641], [0.773, 9.16, 3.107], [7.403, 10.626, 2.009], [8.473, 3.043, 14.949], [5.641, 2.341, 2.548], [1.466, 1.399, 1.933], [13.23, 6.892, 5.756], [11.24, 15.165, 11.391], [12.118, 14.764, 8.101], [15.114, 12.778, 10.629], [10.606, 11.731, 10.029], [13.153, 2.235, 14.373], [5.248, 6.962, 2.91], [11.106, 0.347, 14.165], [5.365, 8.046, 14.158], [15.112, 0.463, 13.442], [5.196, 12.261, 12.675], [2.41, 6.227, 5.554], [0.98, 12.582, 1.076], [7.179, 5.489, 0.915], [7.904, 10.616, 7.198], [0.113, 12.846, 3.848], [0.518, 6.071, 11.075], [0.635, 5.101, 13.627], [7.363, 0.888, 4.884], [4.136, 3.955, 0.611], [11.668, 5.683, 9.703], [12.734, 0.166, 2.227], [0.274, 2.382, 5.721], [11.094, 1.162, 5.924], [4.597, 8.029, 8.192], [8.562, 9.681, 13.052], [12.04, 11.004, 1.556], [3.518, 14.697, 5.179], [4.353, 4.74, 10.267], [4.242, 10.482, 4.826], [10.766, 12.514, 5.123], [12.901, 9.61, 5.743], [8.49, 14.507, 1.608], [1.819, 7.337, 14.821], [8.119, 3.061, 8.509], [0.658, 10.031, 6.516], [4.41, 12.283, 8.581], [14.234, 1.601, 9.266], [2.718, 0.14, 11.078], [3.623, 9.942, 0.442], [5.117, 4.268, 6.294], [0.286, 5.081, 2.332], [14.664, 8.464, 0.746], [14.23, 12.825, 6.937], [7.979, 3.314, 12.228], [3.658, 8.455, 11.968], [4.381, 13.631, 1.127], [11.187, 6.622, 3.074], [12.393, 4.193, 2.615]]}}, "run_times": ["melt and quench on a learned NEP in LAMMPS, and an anneal on PET-MAD-S 1.6, 6 runs (100 atoms): 791 to 817 s each on 4 vCPUs (AMD EPYC).", "r²SCAN+rVV10 relaxation in VASP, 6 runs (100 atoms): 688 to 1,364 s each on 16 vCPUs (AMD EPYC, Intel Xeon).", "a step, with no result, 4 runs: 82 to 168 s each on 16 vCPUs (AMD EPYC, Intel Xeon).", "r²SCAN+rVV10 elastic constants in VASP, 6 runs (100 atoms): 757 to 1,623 s each on 16 vCPUs (AMD EPYC, Intel Xeon).", "HSE06 levels in VASP, 4 runs (100 atoms): 174 to 304 s each on 16 vCPUs (AMD EPYC, Intel Xeon).", "r²SCAN optical spectrum in VASP, 4 runs (100 atoms): 537 to 743 s each on 16 vCPUs (AMD EPYC, Intel Xeon)."]}